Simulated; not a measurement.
{"formula": "Co5Al2SiB2", "space_group": "P4/mbm", "property": "magnetic moments under pressure", "method": {"name": "r²SCAN, from cells of slightly less and more volume with the shape and atoms relaxed, at 0 K", "program": "dft", "known_error": "In our tests of r²SCAN on three strongly magnetic metals, the net moment's fall with pressure was within 12% of the measured one in two of them, but three times too small in YFe₂, and in 29 crystals whose d ln m/d ln V was 1 or more, another meta-GGA found no magnetic order in half, and typically differed by a factor of two in the rest."}, "notes": ["The remaining notes are on the crystal's structure and ground state.", "r²SCAN puts the magnetic metals Cr, Fe and Co too low in energy beside many of their compounds, so one that has been made can seem unstable, most of all where that element is among its competing phases."], "caution": "Some of these results are doubtful; see the notes after them.", "values": {"log_moment_slope_with_log_volume": 2.05, "hydrostatic_bulk_modulus_GPa": 242}, "structure": {"cell": {"a": 8.432, "c": 2.746}, "sites": [["Co", "2c", 0, 0.5, 0.5], ["Co", "8j", 0.0727, 0.2111, 0.5], ["Al", "4g", 0.1742, 0.6742, 0], ["Si", "2a", 0, 0, 0], ["B", "4g", 0.3754, 0.8754, 0]], "relaxed_in": "r²SCAN", "starting_structure": "a calculated one from the Alexandria database"}, "ground_state": {"method": "r²SCAN", "program": "dft", "energy_above_hull_meV_per_atom": 13, "magnetic_order": "ferromagnetic", "kind_of_order_is_decided_in_this_method": false}, "notes_on_the_results": {"notes": ["With 2% less and more volume (steps of 0.02 in ln V), and the shape and atoms relaxed, in the same magnetic order, the pressure changes by +5.06 and −4.63 GPa, which is a bulk modulus of 242 GPa. Each 1% of volume changes a by 0.34% and c by 0.31%.", "The integral of the spin density's size, which is 0.23 μB per atom, changes by −3.99% when squeezed and by +4.23% when stretched, so d ln m/d ln V is 2.05. The net moment changes by −0.048 and +0.051 μB per formula unit.", "Its elastic constants didn't settle whether the structure is mechanically stable, and these results are for it with its symmetry kept.", "The remaining notes are on the crystal's structure and ground state.", "The magnetic order is undecided, since the lowest states are too close to rank with confidence. DFT often gives a metal weak moments that the real one lacks, so this one's may not be real."]}, "run_times": {"this_property": ["r²SCAN relaxation in a fixed cell, 5 runs (20 atoms, 450 k-points, spin-polarised): from 9 s (1 step) to 53 s (3 steps) on 16 vCPUs, summing to 2.8 min."]}}